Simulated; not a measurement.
{"material": "amorphous SiO₂/largely crystalline HfO₂ with an oxide layer of 75% Ti and 25% Mo", "family": "dipole layers between amorphous silica and largely crystalline hafnia", "design": {"dopant": "Ti", "codopant": "Mo", "share": 25}, "added_cations_1e14_per_cm2": {"Mo": 1.81, "Ti": 5.44}, "method": "Learned potentials made this structure. NEP89 quenched the two films, and PET-MAD relaxed them, and then, with every mass set to 25 u, melted the middle of the stack at 5000 K, held it at 3200 K for 4.5 ps, cooled it to 1400 K in 9 ps and then to 100 K, and relaxed it. r²SCAN at 500 eV (PAW, Γ point, dipole correction) then relaxed it for up to 12 steps, towards 0.12 eV/Å. Atoms tagged 0 stayed where the potentials put them, and those tagged 2 moved as one body. The undoped stacks' and crystalline oxides' values were calculated beforehand in the DFT code, with the same PAW files. A threshold shift is the vacuum step of a blank, which is the same stack with a layer of HfO₂, less this stack's.", "check_against_measurements": "This method missed its check: for six elements, differences between mean shifts were 0.32 V off, where 0.25 was allowed and predicting no change gives 0.44. That supports a large change's direction, and not its size. The other quantities are unchecked. No measured shift was compared for Mo. Measured with Ti alone, in other stacks: about +0.25 V for 1 nm of its oxide (Maeng et al., Applied Physics Letters 96, 082905, 2010).", "limits": "There is no silicon channel, gate metal or fixed charge, and the layer was put at the interface by hand. The potentials have no explicit long-range electrostatics. PET-MAD's energies favour large dipoles more than r²SCAN's do, so it probably exaggerates differences between layers. The slab's free faces can set its gap. The melt's height is fixed by an assumed volume for each oxide, which the added thickness mostly repeats.", "note": "This is one small glass. Its step scatters from glass to glass by 0.6 to 1.2 V, depending on the layer, so only the mean of many is a prediction. A state's shares are as the DFT code divides it among the atoms, and another division would give other shares.", "zero_of_the_shifts": "The blank only adds HfO₂ to HfO₂, which should shift nothing, yet its vacuum step lies 0.26 ± 0.05 V from that of the stack with no layer, for an unknown cause. So the zero of these shifts is unsure by about that much, and those from the blank were mostly more negative than the measured ones. This layer's mean shift is negative from the blank and positive from the stack with no layer, so the calculation doesn't show which way it moves a threshold.", "threshold_shift_of_all_cells_V": {"mean": -0.128, "standard_error": 0.061, "cells": 125, "mean_from_the_stack_with_no_layer": 0.131}, "r2SCAN": {"vacuum_step_hafnia_less_silica_eV": -1.504, "slab_gap_eV": 2.317, "highest_filled_state_shares": {"O": 0.95, "Si": 0.0, "Hf": 0.05, "Ti": 0.0, "Mo": 0.0}, "lowest_empty_state_shares": {"O": 0.32, "Si": 0.0, "Hf": 0.03, "Ti": 0.2, "Mo": 0.45}, "threshold_shift_V": -0.114, "largest_force_left_eV_per_angstrom": 0.092, "dopants": {"Mo": {"effective_coordination_number": 4.02, "oxygen_bond_angstrom": 1.795, "share_of_its_oxygens_on_Si": 0.22, "share_of_its_oxygens_on_Hf": 0.56}, "Ti": {"effective_coordination_number": 4.46, "oxygen_bond_angstrom": 1.864, "share_of_its_oxygens_on_Si": 0.17, "share_of_its_oxygens_on_Hf": 0.74}}, "Si_O_Si_bridges": 43, "oxygens_on_one_Si": 10, "O_O_bonds": 0}, "structure_from_the_learned_potentials": {"cell_angstrom": [10.5, 10.5, 30.0], "elements": "O O O O O O Si Si O Si Si O Si Si O O O Si O O O O O Si O Si O O O O O O Si O O Si Si Si O Si O O O O Si O O O Si O O Si Si Si O Si O O O Si O Si O O O Si O O O Si O O O Hf O Hf O O Hf O O O O O Hf Hf O O O O O O Hf O Hf O O O O Hf O O O O O O Hf Hf Hf Hf O O Hf O O O Hf Hf O O O Hf O O O Hf Hf Hf O Hf O O O Hf Hf O O Hf O O O O O Hf O O Ti O Ti O O Mo O O O O O Mo Ti O O O O Ti Ti O Ti O O O", "tags": "01001011010111000000111110000110010111011001010100001110001000111111111121122112221212221211211211112221111212112222212221212222212112111211211111111111111111111111111111", "positions_angstrom": [[6.141, 8.973, 7.669], [1.705, 6.593, 12.351], [9.391, 1.949, 9.429], [10.166, 5.298, 6.623], [1.239, 7.784, 10.114], [6.963, 2.756, 8.781], [8.326, 3.209, 9.57], [1.269, 9.805, 13.324], [1.742, 6.793, 5.851], [4.718, 8.729, 10.763], [8.683, 5.002, 7.229], [8.552, 0.114, 11.474], [7.934, 3.842, 12.702], [5.598, 10.409, 14.411], [5.403, 3.307, 6.824], [3.148, 7.397, 8.028], [1.824, 9.548, 8.352], [3.17, 6.574, 6.623], [3.683, 3.306, 8.801], [4.172, 9.455, 9.418], [6.122, 9.451, 11.114], [9.126, 3.029, 13.443], [9.733, 6.692, 11.218], [3.689, 3.512, 10.509], [4.796, 7.14, 10.461], [0.199, 6.823, 6.373], [8.494, 9.266, 6.945], [4.538, 7.1, 5.895], [6.724, 8.22, 5.374], [3.762, 2.075, 11.293], [2.077, 0.49, 12.614], [7.877, 6.436, 7.008], [0.592, 8.653, 8.939], [2.406, 4.274, 11.24], [10.077, 9.801, 9.422], [9.005, 0.396, 9.923], [0.606, 7.471, 11.541], [7.4, 9.608, 12.09], [7.638, 0.006, 9.183], [8.201, 6.617, 11.766], [4.541, 0.786, 13.562], [3.407, 5.007, 6.875], [8.854, 4.558, 8.802], [3.368, 5.391, 13.65], [5.357, 8.448, 6.312], [6.511, 3.65, 13.424], [4.016, 9.436, 6.654], [9.562, 4.536, 15.55], [8.147, 7.855, 6.163], [7.968, 3.675, 6.544], [6.979, 1.038, 6.836], [7.304, 10.127, 7.657], [3.335, 1.52, 12.776], [5.6, 5.782, 10.237], [6.927, 10.211, 13.514], [4.506, 4.257, 7.79], [0.11, 7.644, 7.775], [5.345, 5.358, 8.704], [7.954, 8.105, 12.327], [3.329, 9.028, 8.102], [9.567, 7.525, 5.395], [6.842, 2.643, 7.172], [7.99, 3.443, 11.126], [0.269, 10.256, 14.536], [3.796, 8.765, 12.092], [10.268, 3.645, 14.413], [4.952, 4.466, 10.968], [4.351, 7.371, 18.491], [7.142, 6.125, 10.623], [2.108, 5.01, 12.682], [0.389, 8.89, 12.302], [2.068, 8.671, 14.211], [10.342, 3.579, 24.624], [3.247, 9.099, 19.384], [3.582, 7.854, 20.835], [10.341, 10.269, 23.099], [5.091, 9.151, 22.812], [6.822, 5.257, 20.887], [4.913, 6.495, 20.449], [5.09, 6.429, 22.613], [5.092, 3.899, 22.803], [6.839, 3.58, 24.622], [6.568, 7.791, 20.36], [8.591, 9.154, 22.806], [5.176, 1.09, 20.587], [6.841, 5.018, 23.093], [10.343, 6.385, 24.564], [10.339, 1.136, 24.576], [6.496, 8.545, 17.437], [1.59, 9.149, 22.807], [4.5, 3.655, 15.645], [3.359, 0.023, 21.011], [1.59, 7.677, 24.196], [3.552, 5.028, 21.027], [5.54, 5.03, 14.477], [8.592, 3.904, 22.81], [9.998, 5.401, 20.793], [8.84, 8.405, 19.439], [6.011, 0.56, 15.841], [8.64, 5.95, 16.477], [5.098, 1.178, 22.615], [8.591, 6.432, 22.61], [3.338, 8.825, 24.626], [6.686, 2.461, 20.39], [1.796, 0.023, 19.135], [1.974, 5.364, 19.127], [6.839, 4.032, 19.033], [1.591, 2.43, 24.201], [8.377, 6.599, 20.38], [5.09, 7.678, 24.199], [4.353, 6.77, 15.775], [10.498, 9.507, 16.848], [10.343, 5.016, 23.093], [3.341, 6.382, 24.568], [1.595, 6.426, 22.61], [10.339, 8.826, 24.623], [3.341, 10.263, 23.098], [3.814, 7.518, 13.64], [6.84, 6.386, 24.567], [6.841, 8.827, 24.625], [8.592, 1.184, 22.615], [1.686, 1.459, 20.504], [1.593, 3.897, 22.806], [2.734, 1.657, 16.557], [3.342, 3.577, 24.623], [3.342, 5.015, 23.093], [8.59, 7.682, 24.195], [5.092, 2.432, 24.197], [3.343, 1.135, 24.567], [10.424, 9.726, 18.857], [1.587, 1.177, 22.618], [5.192, 10.08, 19.213], [1.303, 8.107, 18.904], [6.841, 10.269, 23.1], [8.656, 1.581, 20.456], [10.201, 0.097, 20.751], [10.217, 5.731, 17.962], [8.591, 2.431, 24.202], [7.023, 10.453, 20.953], [10.396, 1.182, 17.984], [6.845, 1.137, 24.575], [9.42, 7.45, 15.433], [6.859, 5.556, 15.833], [0.067, 4.112, 19.393], [4.936, 8.967, 14.845], [7.804, 5.777, 18.551], [1.333, 6.53, 17.911], [1.721, 2.971, 19.136], [10.444, 0.966, 16.205], [2.044, 4.39, 16.537], [0.612, 2.481, 15.208], [4.824, 8.141, 16.829], [6.597, 2.738, 17.513], [2.838, 2.753, 13.705], [3.691, 2.424, 20.355], [0.807, 4.472, 13.478], [10.421, 2.598, 20.848], [2.796, 3.098, 15.637], [7.259, 1.2, 16.98], [7.989, 0.362, 18.642], [5.549, 6.658, 13.337], [8.762, 3.232, 19.107], [3.585, 9.332, 17.163], [0.444, 8.4, 15.464], [3.307, 4.087, 19.523], [8.25, 5.447, 12.88], [6.993, 9.297, 19.367], [8.707, 1.316, 15.93], [4.911, 4.763, 18.911], [1.568, 7.215, 16.261]]}, "structure_after_r2SCAN": {"cell_angstrom": [10.5, 10.5, 30.0], "elements": "O O O O O O Si Si O Si Si O Si Si O O O Si O O O O O Si O Si O O O O O O Si O O Si Si Si O Si O O O O Si O O O Si O O Si Si Si O Si O O O Si O Si O O O Si O O O Si O O O Hf O Hf O O Hf O O O O O Hf Hf O O O O O O Hf O Hf O O O O Hf O O O O O O Hf Hf Hf Hf O O Hf O O O Hf Hf O O O Hf O O O Hf Hf Hf O Hf O O O Hf Hf O O Hf O O O O O Hf O O Ti O Ti O O Mo O O O O O Mo Ti O O O O Ti Ti O Ti O O O", "tags": "01001011010111000000111110000110010111011001010100001110001000111111111121122112221212221211211211112221111212112222212221212222212112111211211111111111111111111111111111", "positions_angstrom": [[6.141, 8.973, 7.669], [1.691, 6.543, 12.318], [9.391, 1.949, 9.429], [10.166, 5.298, 6.623], [1.226, 7.738, 10.082], [6.963, 2.756, 8.781], [8.327, 3.207, 9.555], [1.257, 9.782, 13.211], [1.742, 6.793, 5.851], [4.726, 8.709, 10.742], [8.683, 5.002, 7.229], [8.564, 0.092, 11.464], [7.909, 3.796, 12.668], [5.575, 10.359, 14.325], [5.403, 3.307, 6.824], [3.148, 7.397, 8.028], [1.824, 9.548, 8.352], [3.17, 6.574, 6.623], [3.683, 3.306, 8.801], [4.172, 9.455, 9.418], [6.14, 9.408, 11.093], [9.116, 2.965, 13.36], [9.722, 6.61, 11.21], [3.69, 3.493, 10.484], [4.786, 7.126, 10.435], [0.199, 6.823, 6.373], [8.494, 9.266, 6.945], [4.538, 7.1, 5.895], [6.724, 8.22, 5.374], [3.784, 2.045, 11.229], [2.052, 0.462, 12.483], [7.877, 6.436, 7.008], [0.592, 8.653, 8.939], [2.39, 4.23, 11.201], [10.077, 9.801, 9.422], [9.006, 0.396, 9.918], [0.589, 7.405, 11.499], [7.417, 9.573, 12.065], [7.638, 0.006, 9.183], [8.189, 6.576, 11.761], [4.523, 0.71, 13.453], [3.407, 5.007, 6.875], [8.854, 4.558, 8.802], [3.342, 5.32, 13.608], [5.357, 8.448, 6.312], [6.485, 3.571, 13.373], [4.016, 9.436, 6.654], [9.542, 4.449, 15.479], [8.147, 7.855, 6.163], [7.968, 3.675, 6.544], [6.979, 1.038, 6.836], [7.304, 10.127, 7.657], [3.328, 1.466, 12.681], [5.592, 5.768, 10.238], [6.939, 10.183, 13.483], [4.506, 4.257, 7.79], [0.11, 7.644, 7.775], [5.345, 5.358, 8.704], [7.972, 8.072, 12.315], [3.329, 9.028, 8.102], [9.567, 7.525, 5.395], [6.842, 2.643, 7.172], [7.961, 3.44, 11.093], [0.224, 10.227, 14.393], [3.788, 8.74, 12.054], [10.252, 3.564, 14.341], [4.936, 4.456, 10.968], [4.419, 7.314, 18.35], [7.133, 6.108, 10.616], [2.088, 4.955, 12.639], [0.365, 8.831, 12.238], [2.07, 8.688, 14.119], [10.37, 3.551, 24.431], [3.283, 9.07, 19.216], [3.612, 7.83, 20.669], [10.368, 10.241, 22.906], [5.119, 9.123, 22.618], [6.853, 5.227, 20.708], [4.937, 6.466, 20.279], [5.118, 6.401, 22.419], [5.119, 3.871, 22.609], [6.867, 3.552, 24.428], [6.598, 7.75, 20.173], [8.618, 9.126, 22.613], [5.213, 1.058, 20.396], [6.869, 4.99, 22.899], [10.371, 6.357, 24.371], [10.366, 1.108, 24.383], [6.534, 8.494, 17.281], [1.618, 9.121, 22.614], [4.482, 3.645, 15.585], [3.396, -0.004, 20.818], [1.618, 7.649, 24.003], [3.563, 4.998, 20.834], [5.528, 4.984, 14.394], [8.62, 3.876, 22.617], [10.029, 5.356, 20.604], [8.869, 8.371, 19.271], [5.922, 0.516, 15.762], [8.641, 5.92, 16.333], [5.126, 1.15, 22.422], [8.619, 6.404, 22.416], [3.366, 8.797, 24.433], [6.72, 2.432, 20.218], [1.824, -0.017, 18.956], [2.003, 5.323, 18.918], [6.866, 4.002, 18.863], [1.619, 2.402, 24.008], [8.408, 6.569, 20.202], [5.118, 7.65, 24.006], [4.35, 6.7, 15.674], [10.4, 9.424, 16.687], [10.371, 4.988, 22.9], [3.369, 6.354, 24.375], [1.623, 6.398, 22.417], [10.367, 8.798, 24.43], [3.369, 10.235, 22.905], [3.782, 7.462, 13.565], [6.868, 6.358, 24.374], [6.869, 8.799, 24.432], [8.62, 1.156, 22.422], [1.714, 1.425, 20.313], [1.621, 3.869, 22.613], [2.788, 1.646, 16.493], [3.37, 3.549, 24.43], [3.37, 4.987, 22.9], [8.618, 7.654, 24.001], [5.12, 2.404, 24.004], [3.371, 1.107, 24.374], [10.465, 9.659, 18.69], [1.615, 1.149, 22.425], [5.217, 10.054, 19.02], [1.352, 8.065, 18.716], [6.869, 10.241, 22.907], [8.684, 1.548, 20.26], [10.225, 0.058, 20.566], [10.228, 5.734, 17.805], [8.619, 2.403, 24.008], [7.032, 10.414, 20.768], [10.378, 1.106, 17.823], [6.873, 1.109, 24.382], [9.385, 7.389, 15.224], [6.854, 5.518, 15.735], [0.087, 4.077, 19.195], [4.94, 8.899, 14.73], [7.83, 5.744, 18.384], [1.355, 6.495, 17.721], [1.745, 2.938, 18.965], [10.351, 0.889, 16.045], [1.972, 4.34, 16.402], [0.595, 2.388, 15.11], [4.847, 8.086, 16.694], [6.568, 2.721, 17.355], [2.836, 2.683, 13.626], [3.728, 2.386, 20.146], [0.788, 4.405, 13.419], [10.444, 2.56, 20.643], [2.794, 3.06, 15.546], [7.21, 1.172, 16.849], [7.968, 0.332, 18.465], [5.506, 6.596, 13.231], [8.784, 3.192, 18.904], [3.575, 9.252, 17.01], [0.391, 8.348, 15.296], [3.34, 4.05, 19.33], [8.206, 5.404, 12.878], [7.013, 9.252, 19.17], [8.634, 1.288, 15.769], [4.941, 4.733, 18.74], [1.537, 7.166, 16.054]]}, "run_times": ["melt and quench of 2 cells with the learned potential PET-MAD, 64 runs (170 atoms): 2,052 to 5,872 s each on 4 vCPUs (AMD EPYC, Intel Xeon).", "r²SCAN relaxation, 127 runs (170 atoms): 117 to 719 s each on 16 vCPUs (AMD EPYC, Intel Xeon).", "HSE06 single point, 4 runs (170 atoms): 478 to 1,026 s each on 16 vCPUs (AMD EPYC, Intel Xeon)."]}